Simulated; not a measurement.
{"formula": "Ba3SrCu", "space_group": "P2_1/m", "property": "orbital make-up of the electronic states", "method": {"name": "r²SCAN, with Löwdin's projections of the states", "program": "our DFT code", "known_error": "In our tests on 61 crystals, our DFT code and VASP agreed within 0.05 eV on a centre and 1 point on a share nine times in ten, but another choice of orbitals often changes a share by 10 to 60% of itself, and typically moves a centre by 0.1 eV, or by 0.3 for an early metal's d and 0.7 for a metal's p."}, "notes": ["Our DFT code projects the states on free atoms' orbitals, made orthogonal by Löwdin's method, and our own script averages over energy, so counts and shares are approximate.", "A shell's centre is the mean energy of the middle 80% of its filled states, over all its element's atoms, and its marks are the means around their 10% and 90% points. Its count includes its share of the bonds, so a formally empty shell has one too.", "Energies are from the Fermi level, and states are counted down to −12 eV, or −17 for Ba 5p. A shell may have gaps between its marks, so its centre is a mean and needn't be a level. Weight in a distant band can pull a mark far out, and the centre too.", "Densities of states are of both spins, and are converged to about 5%, except beside narrow peaks and in dips. Those at the Fermi level are averaged over about 0.1 eV, so beside a steep edge they take in its tail.", "The rest of the states lies in shells that aren't named, such as most elements' outer s, or in no orbital, as between the atoms. Most metals' empty p shells aren't projected on, so their neighbours' counts and shares take in part of that weight.", "The empty d shells of Ba and Sr are projected on for the shares, and not for the counts.", "The d shells of Ba and Sr are wide enough to take in part of the neighbours' states, so their weight at the Fermi level can be too high.", "These states are calculated without spin–orbit coupling, which would split Ba 5p."], "caution": "The crystal's structure or ground state is in some doubt; see the notes after the results.", "structure": {"cell": {"a": 10.654, "b": 4.663, "c": 10.945, "beta": 112.29}, "sites": [["Ba", "2e", 0.1159, 0.25, 0.171], ["Ba", "2e", 0.164, 0.25, 0.7611], ["Ba", "2e", 0.6955, 0.25, 0.4823], ["Sr", "2e", 0.5823, 0.25, 0.8795], ["Cu", "2e", 0.0138, 0.25, 0.4567]], "relaxed_in": "r²SCAN", "starting_structure": "a calculated one from the Alexandria database"}, "values": {"filled_shells": {"Ba 5p": {"electrons_per_atom": 6.0, "centre_eV": -14.57, "lower_mark_eV": -14.8, "upper_mark_eV": -14.3}, "Cu 3d": {"electrons_per_atom": 9.9, "centre_eV": -2.78, "lower_mark_eV": -3.2, "upper_mark_eV": -2.2}}, "mean_states_per_eV_per_atom_in_ranges_from_the_fermi_level": {"−1.5 to 0 eV": 0.8, "−0.3 to 0 eV": 0.81, "0 to 0.3 eV": 0.99, "0 to 1.5 eV": 1.58}, "shares_at_the_fermi_level_percent": {"Ba 5d": 62, "Sr 4d": 15, "Cu 3d": 1, "the rest": 21}}, "ground_state": {"method": "r²SCAN", "program": "our DFT code", "energy_above_hull_meV_per_atom": 66, "magnetic_order": "antiferromagnetic", "kind_of_order_is_decided_in_this_method": false}, "notes_on_the_results": {"notes": ["Within 1.5 eV of the Fermi level the density of states, per eV and atom and averaged over about 0.1 eV, is highest (2.02) at +1.20 eV. Within 1.5 eV of the Fermi level it is lowest (0.53) at −1.20 eV.", "The remaining notes are on the crystal's structure and ground state.", "Started from a learned potential's guess instead, DFT relaxes the crystal into another form, with space group P2_1/m and 53.44 Å³ per atom, which is 15 meV per atom lower, and which the energy above the hull doesn't count.", "The magnetic order is undecided, since the lowest states are too close to rank with confidence. DFT often gives a metal weak moments that the real one lacks, so this one's may not be real."]}, "run_times": {"this_property": ["Our DFT code, r²SCAN single point with density of states, 3 runs (20 atoms, 336-point k-mesh for the density of states, spin-polarised): from 11 min (96 k-points) to 24 min (180 k-points) on 32 vCPUs, summing to 51 min.", "Our DFT code, r²SCAN single point with density of states, with its SCF unconverged, 2 runs (20 atoms, 336-point k-mesh for the density of states, spin-polarised): 9.9 min (96 k-points) and 15 min (180 k-points) on 16 vCPUs (AMD EPYC).", "Together these used 34 vCPU-hours.", "Of these, the runs added for the analysis of the shells (methods run: r²SCAN) used 25 vCPU-hours.", "Of these, the runs added for the analysis of the Fermi level (methods run: r²SCAN) used 8.7 vCPU-hours.", "A calculation may also rest on runs that weren't added for it."]}}